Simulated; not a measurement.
{"formula": "AgZn2GaSe4", "space_group": "Pm", "property": "quasiparticle band gap", "method": {"name": "G₀W₀ from HSE06 with the DFT code's correction for the incomplete basis, without phonons or spin–orbit coupling", "program": "The DFT code, with the basis correction from", "known_error": "In our tests on 27 compounds of Ag, G₀W₀ from HSE06 with the basis correction and the self-energy's diagonal alone missed 14 measured band gaps by 0.3 eV on average (by 11% in the median) and by 0.8 at worst, and was too wide in 13 and too narrow in 1. It lay from 0.01 eV above to 1.25 eV above the 13 measured optical gaps, which excitons can lower, and differed from them by 20% in the median. Spin–orbit coupling was included in 1 of those tests."}, "notes": ["The remaining notes are on the crystal's structure and ground state.", "r²SCAN puts Cu's and Ag's filled d levels too high, so such a compound's gap is typically 0.6 to 1.1 eV too narrow, and can close."], "caution": "The crystal's structure or ground state is in some doubt; see the notes after the results.", "structure": {"cell": {"a": 6.748, "b": 4, "c": 7.11, "beta": 89.78}, "sites": [["Ag", "1a", 0, 0, 0], ["Zn", "1a", 0.4991, 0, 0.3402], ["Zn", "1b", 0.0354, 0.5, 0.4972], ["Ga", "1b", 0.4967, 0.5, 0.8173], ["Se", "1a", 0.1427, 0, 0.3367], ["Se", "1a", 0.6165, 0, 0.9944], ["Se", "1b", 0.1497, 0.5, 0.8144], ["Se", "1b", 0.6512, 0.5, 0.4992]], "relaxed_in": "r²SCAN", "starting_structure": "a calculated one from the Materials Project"}, "values": {"band_gap_eV": 1.13, "gap_type": "direct", "valence_top_at": "Γ", "conduction_bottom_at": "Γ", "least_direct_gap_eV": 1.13, "numerical_error_eV": 0.25, "quasiparticle_weight_at_valence_top": 0.77, "quasiparticle_weight_at_conduction_bottom": 0.8, "gap_between_the_same_states_in_HSE06_eV": 0.56, "gap_between_the_same_states_with_bare_exchange_eV": 6.2}, "ground_state": {"method": "r²SCAN", "program": "dft", "energy_above_hull_meV_per_atom": 57, "band_gap_eV": 0.0, "magnetic_order": "none"}, "notes_on_the_results": {"notes": ["On 96 k-points, with the screening and the empty bands cut off at 100 eV, G₀W₀'s gap is an unconverged 0.88 eV between the final edge states. Extrapolating the mesh, from 40 and 96 points, changes that by +0.05 eV. The DFT code's own correction for the incomplete basis, taken from two further runs on 40 k-points, one without it and one with it and with the program's own choice of bands and screening cutoff, changes it by +0.20 eV. The numerical error is about ±0.25 eV, mostly from the basis. The basis's share of that error isn't measured for this crystal, but is taken as 40% of the correction, and at least 0.25 eV.", "The compact d levels of Ag and Zn converge very slowly with the basis in GW, so where they form a band edge, the gap rests on the DFT code's correction for that basis, and may be off by a few tenths of an eV. Its accuracy isn't established for Zn, where the error may be larger.", "As is usual, this G₀W₀ takes only the self-energy's diagonal, and linearises the quasiparticle equation. The weights Z are from the runs without the basis correction.", "The DFT code gives the quasiparticle levels and their correction for the basis, and our own scripts extrapolate them in k-points and interpolate them onto a denser mesh of k-points.", "The remaining notes are on the crystal's structure and ground state.", "Another structure of this formula, one from the Materials Project in space group I-42m, lies 48 meV per atom below the crystal."]}, "run_times": {"this_property": ["G₀W₀@HSE06 quasiparticle energies with their ground state (8 atoms, 16 k-points, 496 bands, 100 eV screening cutoff): 77 s on 4 vCPUs (AMD EPYC).", "G₀W₀@HSE06 quasiparticle energies with their ground state (8 atoms, 40 k-points, 496 bands, 100 eV screening cutoff): 63 s on 16 vCPUs (AMD EPYC).", "G₀W₀@HSE06 quasiparticle energies with their ground state (8 atoms, 96 k-points, 496 bands, 100 eV screening cutoff): 60 s on 60 vCPUs (AMD EPYC).", "r²SCAN single point with band energies, 2 runs (8 atoms, 224 k-points): 23 s (bands at 16 k-points) and 24 s (bands at 30 k-points) on 4 vCPUs (AMD EPYC).", "G₀W₀@HSE06 quasiparticle energies without the basis correction, with their ground state (8 atoms, 40 k-points, 496 bands, 100 eV screening cutoff): 6.6 min on 4 vCPUs (Intel Xeon).", "G₀W₀@HSE06 quasiparticle energies with the basis correction, with their ground state (8 atoms, 40 k-points, 318 bands, 100 eV screening cutoff): 5.6 min on 4 vCPUs (Intel Xeon).", "Together these used 2.2 vCPU-hours."]}}